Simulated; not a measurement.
{"series": "Selective deposition: a layer of each inhibitor on wurtzite CoO(0001) with 5.7 bridging OH per nm² (a model of cobalt's native oxide)", "what_changes": "the inhibitor", "about": "These values are gathered from the members' own records, and the series may have further members that aren't given here. A pair of members is compared in the methods that have both. The methods disagree on it if two put it in opposite orders, each by more than any stated margin, and it's otherwise too close to tell if one is within that margin. Signs are counted likewise. A percentage is null where the mean size is within the margin. Agreement between methods doesn't show that they're right.", "quantities": [{"quantity": "the energy of adding the first molecule, in eV", "methods_and_checks": ["Plane-wave PAW DFT on slabs in the DFT code, with no zero-point terms. Learned potentials proposed the packings, r²SCAN+rVV10 relaxed them, and any other method is a single point on those. Each energy is that of its own equation, and the full layer is by our own criterion. A lower packing may exist. This method's transition states missed our check against measurements: r²SCAN+rVV10 put 18 of 19, mostly of small molecules on silicon and metals, lower against the gas than experiments do, and was off by 0.38 eV on average (76% of their mean size, or 3.7 decades in a rate at 250 °C), and rev-vdW-DF2 by 0.30 eV (59%). A second check judged r²SCAN+rVV10's mean errors by pass marks that we fixed beforehand. Its measurements are mostly of small molecules, and its desorptions mostly of weakly bound ones, near 200 K. The 55 free-energy barriers to desorption from metals were 22% off, mostly too high, which passes, but is no better than guessing one value for all (rev-vdW-DF2 was 30% off, mostly too low, and misses). Without Au and Ag r²SCAN+rVV10's error is 32%, which would miss. The 31 on bare oxides and graphite were 18% off, which passes (rev-vdW-DF2 was 29% off, and misses). The 20 prefactors of desorption were 1.5 decades off, mostly too high, which only just passes, but is no better than guessing one value for all. The 16 free-energy barriers to a first reaction on metals were 26% off, mostly too low, which misses (rev-vdW-DF2 was 26% off, mostly too low, and misses). The 14 free-energy barriers to a layer's decomposition on metals were 51% off, mostly too high, which misses, and is no better than guessing one value for all (rev-vdW-DF2 was 50% off, and misses). The worst was four times too high, in a perfect layer that left its fragments no free site, and 3 more layers gave no value. The 10 chances that a precursor reacts at a collision were 4.2 decades off, too high in 8, which misses, and is no better than guessing one value for all (rev-vdW-DF2 was 4.0 decades off, too high in 8, and misses). About half of those references are our estimates from the dose that saturates a face, whereas the calculation is for its best site. The 12 chances that H₂ or CH₄ reacts at a collision with a metal were 1.6 decades off, too high in 12, which passes (rev-vdW-DF2 was 1.0 decades off, too high in 10, and passes). The 43 full layers' densities were 27% off, which misses. On metals the outcome was right for 42 of 43 molecules that react on heating, and 18 of 27 that leave whole, which misses. Another 5 of its slowest cases hadn't ended. No rate was checked for a precursor of Mo, Ru or Hf, on a native oxide, or for any precursor on a layer. These are calculated steps on ideal slabs, and no forecast of whether or where a film grows, even where the methods agree. A rule that we built on such steps called 22 of 50 published cases of selective deposition rightly (44%), where always saying “no selectivity” gets 25. On the cobalt oxide, rev-vdW-DF2 and optB88-vdW nearly close the slab's gap (to 0.1 and 0.2 eV, against 0.9 in r²SCAN+rVV10 and 2.6 in HSE06-D3(BJ)), so their values there deserve less trust. For two layers' loss by heat they put the products 0.4 to 1.1 eV (18 to 36%) below r²SCAN+rVV10's, where HSE06-D3(BJ) put them 0.3 eV above."], "members": [{"member": "AcOH [acetic acid]", "note": "AcOH + OH* → C₂H₃O₂* + H₂O, up to 5.7 per nm².", "r²SCAN+rVV10": -0.93, "rev-vdW-DF2": -0.84, "optB88-vdW": -0.92, "HSE06-D3(BJ)": -0.99}, {"member": "BuPO₃H₂ [butylphosphonic acid]", "note": "BuPO₃H₂ → PC₄H₁₀O₃* + H*, up to 2.8 per nm². Its own record lists a doubt.", "r²SCAN+rVV10": -3.22, "rev-vdW-DF2": -2.78, "optB88-vdW": -3.01, "HSE06-D3(BJ)": -3.38}, {"member": "BuSH [butanethiol]", "note": "BuSH + OH* → C₄H₉S* + H₂O, up to 5.7 per nm².", "r²SCAN+rVV10": -0.87, "rev-vdW-DF2": -0.94, "optB88-vdW": -1.01, "HSE06-D3(BJ)": -0.94}, {"member": "EtOH [ethanol]", "note": "EtOH + OH* → C₂H₅O* + H₂O, up to 5.7 per nm².", "r²SCAN+rVV10": -0.13, "rev-vdW-DF2": -0.11, "optB88-vdW": -0.17, "HSE06-D3(BJ)": -0.12}, {"member": "Hacac [acetylacetone (enol)]", "note": "Hacac + OH* → C₅H₇O₂* + H₂O, up to 2.8 per nm².", "r²SCAN+rVV10": -0.88, "rev-vdW-DF2": -0.65, "optB88-vdW": -0.84, "HSE06-D3(BJ)": -0.86}, {"member": "Si(nPr)(OMe)₃ [trimethoxy(propyl)silane]", "note": "Si(nPr)(OMe)₃ + H* → SiC₅H₁₃O₂* + CH₄O, up to 2.8 per nm². Its own record lists a doubt.", "r²SCAN+rVV10": -0.99, "rev-vdW-DF2": -0.78, "optB88-vdW": -1.0, "HSE06-D3(BJ)": -1.06}, {"member": "SiMe₂(NMe₂)₂ [bis(dimethylamino)dimethylsilane]", "note": "SiMe₂(NMe₂)₂ + H* → SiC₄H₁₂N* + C₂H₇N, up to 2.8 per nm². Its own record lists a doubt.", "r²SCAN+rVV10": -1.21, "rev-vdW-DF2": -1.02, "optB88-vdW": -1.2, "HSE06-D3(BJ)": -1.22}, {"member": "SiMe₃(NMe₂) [(dimethylamino)trimethylsilane]", "note": "SiMe₃(NMe₂) + H* → SiC₃H₉* + C₂H₇N, up to 2.8 per nm². Its own record lists a doubt.", "r²SCAN+rVV10": -0.92, "rev-vdW-DF2": -0.76, "optB88-vdW": -0.9, "HSE06-D3(BJ)": -0.98}, {"member": "aniline", "note": "aniline + OH* → C₆H₆N* + H₂O, up to 3.6 per nm². Its own record lists a doubt.", "r²SCAN+rVV10": -0.07, "rev-vdW-DF2": -0.12, "optB88-vdW": -0.2, "HSE06-D3(BJ)": -0.02}, {"member": "hexyne [3-hexyne]", "note": "hexyne + H* → C₆H₁₁*, up to 2.8 per nm². Its own record lists a doubt.", "r²SCAN+rVV10": -2.09, "rev-vdW-DF2": -1.9, "optB88-vdW": -2.04, "HSE06-D3(BJ)": -2.0}]}, {"quantity": "the mean energy of adding a molecule, up to the full layer, in eV", "methods_and_checks": ["Plane-wave PAW DFT on slabs in the DFT code, with no zero-point terms. Learned potentials proposed the packings, r²SCAN+rVV10 relaxed them, and any other method is a single point on those. Each energy is that of its own equation, and the full layer is by our own criterion. A lower packing may exist. This method's transition states missed our check against measurements: r²SCAN+rVV10 put 18 of 19, mostly of small molecules on silicon and metals, lower against the gas than experiments do, and was off by 0.38 eV on average (76% of their mean size, or 3.7 decades in a rate at 250 °C), and rev-vdW-DF2 by 0.30 eV (59%). A second check judged r²SCAN+rVV10's mean errors by pass marks that we fixed beforehand. Its measurements are mostly of small molecules, and its desorptions mostly of weakly bound ones, near 200 K. The 55 free-energy barriers to desorption from metals were 22% off, mostly too high, which passes, but is no better than guessing one value for all (rev-vdW-DF2 was 30% off, mostly too low, and misses). Without Au and Ag r²SCAN+rVV10's error is 32%, which would miss. The 31 on bare oxides and graphite were 18% off, which passes (rev-vdW-DF2 was 29% off, and misses). The 20 prefactors of desorption were 1.5 decades off, mostly too high, which only just passes, but is no better than guessing one value for all. The 16 free-energy barriers to a first reaction on metals were 26% off, mostly too low, which misses (rev-vdW-DF2 was 26% off, mostly too low, and misses). The 14 free-energy barriers to a layer's decomposition on metals were 51% off, mostly too high, which misses, and is no better than guessing one value for all (rev-vdW-DF2 was 50% off, and misses). The worst was four times too high, in a perfect layer that left its fragments no free site, and 3 more layers gave no value. The 10 chances that a precursor reacts at a collision were 4.2 decades off, too high in 8, which misses, and is no better than guessing one value for all (rev-vdW-DF2 was 4.0 decades off, too high in 8, and misses). About half of those references are our estimates from the dose that saturates a face, whereas the calculation is for its best site. The 12 chances that H₂ or CH₄ reacts at a collision with a metal were 1.6 decades off, too high in 12, which passes (rev-vdW-DF2 was 1.0 decades off, too high in 10, and passes). The 43 full layers' densities were 27% off, which misses. On metals the outcome was right for 42 of 43 molecules that react on heating, and 18 of 27 that leave whole, which misses. Another 5 of its slowest cases hadn't ended. No rate was checked for a precursor of Mo, Ru or Hf, on a native oxide, or for any precursor on a layer. These are calculated steps on ideal slabs, and no forecast of whether or where a film grows, even where the methods agree. A rule that we built on such steps called 22 of 50 published cases of selective deposition rightly (44%), where always saying “no selectivity” gets 25. On the cobalt oxide, rev-vdW-DF2 and optB88-vdW nearly close the slab's gap (to 0.1 and 0.2 eV, against 0.9 in r²SCAN+rVV10 and 2.6 in HSE06-D3(BJ)), so their values there deserve less trust. For two layers' loss by heat they put the products 0.4 to 1.1 eV (18 to 36%) below r²SCAN+rVV10's, where HSE06-D3(BJ) put them 0.3 eV above."], "members": [{"member": "AcOH [acetic acid]", "note": "AcOH + OH* → C₂H₃O₂* + H₂O, up to 5.7 per nm².", "r²SCAN+rVV10": -0.97, "rev-vdW-DF2": -0.91, "optB88-vdW": -1.01, "HSE06-D3(BJ)": -0.99}, {"member": "BuPO₃H₂ [butylphosphonic acid]", "note": "BuPO₃H₂ → PC₄H₁₀O₃* + H*, up to 2.8 per nm². Its own record lists a doubt.", "r²SCAN+rVV10": -3.17, "rev-vdW-DF2": -2.78, "optB88-vdW": -3.04, "HSE06-D3(BJ)": -3.27}, {"member": "BuSH [butanethiol]", "note": "BuSH + OH* → C₄H₉S* + H₂O, up to 5.7 per nm².", "r²SCAN+rVV10": -0.83, "rev-vdW-DF2": -0.99, "optB88-vdW": -1.08, "HSE06-D3(BJ)": -0.93}, {"member": "EtOH [ethanol]", "note": "EtOH + OH* → C₂H₅O* + H₂O, up to 5.7 per nm².", "r²SCAN+rVV10": -0.09, "rev-vdW-DF2": -0.11, "optB88-vdW": -0.17, "HSE06-D3(BJ)": -0.06}, {"member": "Hacac [acetylacetone (enol)]", "note": "Hacac + OH* → C₅H₇O₂* + H₂O, up to 2.8 per nm².", "r²SCAN+rVV10": -0.85, "rev-vdW-DF2": -0.59, "optB88-vdW": -0.82, "HSE06-D3(BJ)": -0.81}, {"member": "Si(nPr)(OMe)₃ [trimethoxy(propyl)silane]", "note": "Si(nPr)(OMe)₃ + H* → SiC₅H₁₃O₂* + CH₄O, up to 2.8 per nm². Its own record lists a doubt.", "r²SCAN+rVV10": -1.05, "rev-vdW-DF2": -0.84, "optB88-vdW": -1.12, "HSE06-D3(BJ)": -1.1}, {"member": "SiMe₂(NMe₂)₂ [bis(dimethylamino)dimethylsilane]", "note": "SiMe₂(NMe₂)₂ + H* → SiC₄H₁₂N* + C₂H₇N, up to 2.8 per nm². Its own record lists a doubt.", "r²SCAN+rVV10": -1.17, "rev-vdW-DF2": -0.91, "optB88-vdW": -1.15, "HSE06-D3(BJ)": -1.19}, {"member": "SiMe₃(NMe₂) [(dimethylamino)trimethylsilane]", "note": "SiMe₃(NMe₂) + H* → SiC₃H₉* + C₂H₇N, up to 2.8 per nm². Its own record lists a doubt.", "r²SCAN+rVV10": -1.06, "rev-vdW-DF2": -0.85, "optB88-vdW": -1.04, "HSE06-D3(BJ)": -1.12}, {"member": "aniline", "note": "aniline + OH* → C₆H₆N* + H₂O, up to 3.6 per nm². Its own record lists a doubt.", "r²SCAN+rVV10": 0.0, "rev-vdW-DF2": -0.09, "optB88-vdW": -0.19, "HSE06-D3(BJ)": -0.03}, {"member": "hexyne [3-hexyne]", "note": "hexyne + H* → C₆H₁₁*, up to 2.8 per nm². Its own record lists a doubt.", "r²SCAN+rVV10": -1.99, "rev-vdW-DF2": -1.86, "optB88-vdW": -2.03, "HSE06-D3(BJ)": -1.92}]}]}